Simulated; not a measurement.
{"formula": "CdZr4(PO4)6", "space_group": "R-3", "property": "phonon spectrum", "method": {"name": "harmonic phonons by finite displacements in r²SCAN", "program": "The DFT code for the forces and phonopy 4.13 for the interpolation, with our own scripts for the force constants and sums", "known_error": "In our tests of r²SCAN on insulators without moments, the highest optical frequency at Γ, without any longitudinal shift, was typically 1.3% from the measured one (91 crystals) and the entropy at 298 K 1.2% (62), with nine in ten within about 6 and 4%, but one soft polar mode was 30% too low."}, "notes": ["The force constants are from frozen waves at 4 distinct wavevectors, on a superlattice that is at least 17 Å across.", "The LO–TO splitting is from Born charges and ε∞ found by perturbation theory with r²SCAN.", "The optical frequencies at Γ are without the shift of the longitudinal modes.", "The sums over the modes are given whether or not the crystal survives to each temperature, and leave out anharmonicity and thermal expansion.", "An instability between the calculated wavevectors could be missed, as could a weak one to a uniform strain.", "The Debye temperature is that of a Debye spectrum with the same mean frequency, and can lie far from the usual one, which rests on the sound waves.", "The dispersion's lines are in the reciprocal axes of the conventional cell, and run from Γ up to the wave that doubles the primitive cell. A point with * is interpolated, which is least sure for the lowest branches, and can make a real mode imaginary. At ζ = 0 the longitudinal modes have their shift for that direction. Only the lowest and the highest modes are listed, and … stands for the rest.", "Wavevectors q are in the reciprocal axes of the conventional cell.", "The remaining notes are on the crystal's structure and ground state.", "The gap in r²SCAN is typically 20 to 30% too narrow, by our tests."], "structure": {"cell": {"a": 8.901, "c": 22.205}, "sites": [["Cd", "3a", 0, 0, 0], ["Zr", "6c", 0, 0, 0.1479], ["Zr", "6c", 0, 0, 0.3643], ["P", "18f", 0.0113, 0.2936, 0.7463], ["O", "18f", 0.0123, 0.1974, 0.8037], ["O", "18f", 0.0259, 0.202, 0.6909], ["O", "18f", 0.028, 0.208, 0.4133], ["O", "18f", 0.0245, 0.8379, 0.9196]], "relaxed_in": "r²SCAN", "starting_structure": "a calculated one from the Materials Project"}, "values": {"has_imaginary_modes": false, "highest_frequency_cm-1": 1266, "optical_frequencies_at_gamma_cm-1": [68, 68, 71, 71, 75, 91, 91, 114, 114, 117, 117, 130, 137, 137, 154, 154, 154, 154, 165, 172, 172, 186, 190, 190, 211, 211, 228, 228, 229, 229, 239, 253, 253, 255, 255, 257, 279, 279, 288, 292, 292, 300, 318, 318, 320, 327, 327, 363, 374, 374, 409, 409, 417, 417, 420, 421, 433, 433, 434, 438, 543, 543, 544, 544, 556, 561, 573, 574, 574, 584, 589, 589, 629, 634, 634, 648, 648, 664, 949, 949, 950, 950, 1003, 1004, 1004, 1007, 1007, 1009, 1060, 1060, 1060, 1060, 1062, 1073, 1079, 1081, 1081, 1082, 1082, 1151, 1215, 1248], "highest_longitudinal_frequency_at_gamma_cm-1": 1266, "frequencies_at_zone_boundary_cm-1": {"q = (1/2, 0, 1/2)": [45, 54, 59, 65, 66, 72, 86, 91, 92, 101, 103, 106, 110, 123, 135, 137, 145, 149, 154, 160, 169, 170, 175, 186, 186, 193, 193, 200, 204, 208, 210, 222, 226, 235, 238, 253, 253, 258, 259, 272, 285, 292, 300, 300, 302, 322, 323, 336, 339, 348, 352, 386, 387, 405, 407, 422, 422, 423, 424, 428, 432, 440, 440, 544, 546, 552, 554, 555, 558, 574, 576, 580, 580, 587, 587, 634, 634, 640, 643, 651, 657, 947, 949, 960, 968, 998, 1002, 1004, 1007, 1014, 1020, 1058, 1062, 1063, 1064, 1068, 1071, 1077, 1078, 1084, 1085, 1151, 1190, 1237, 1239], "q = (0, 0, 3/2)": [53, 53, 66, 66, 76, 89, 93, 93, 94, 94, 104, 104, 105, 124, 133, 133, 139, 140, 155, 155, 155, 183, 183, 184, 193, 199, 199, 202, 202, 214, 218, 218, 225, 239, 245, 245, 252, 252, 255, 278, 278, 285, 290, 290, 296, 321, 321, 324, 324, 390, 390, 391, 392, 392, 394, 420, 422, 424, 424, 426, 426, 426, 452, 546, 546, 549, 549, 558, 560, 576, 580, 582, 582, 585, 585, 637, 637, 642, 642, 656, 658, 947, 947, 951, 951, 992, 1004, 1004, 1007, 1007, 1039, 1056, 1056, 1064, 1064, 1065, 1073, 1081, 1081, 1082, 1082, 1158, 1172, 1217, 1266], "q = (0, 1/2, 1)": [56, 58, 62, 66, 71, 73, 80, 85, 91, 93, 98, 99, 104, 112, 116, 123, 135, 143, 146, 157, 166, 173, 174, 180, 186, 196, 203, 204, 212, 212, 220, 228, 230, 249, 252, 254, 257, 266, 271, 276, 281, 287, 294, 305, 309, 321, 324, 326, 331, 339, 345, 383, 389, 393, 403, 417, 418, 424, 425, 426, 433, 440, 443, 542, 545, 552, 553, 556, 559, 573, 579, 580, 582, 583, 587, 634, 640, 643, 643, 651, 658, 946, 954, 956, 964, 990, 1002, 1005, 1008, 1017, 1022, 1058, 1061, 1062, 1065, 1066, 1071, 1079, 1079, 1083, 1083, 1146, 1186, 1225, 1254]}, "dispersion_cm-1": {"(ζ, 0, 0)": {"ζ = 0": [0, 0, 0, 68, 71, 71, 71, 75, 91, 92, 114, 114, 117, 117, 130, 137, 137, 154, 154, 154, 157, "…", 1082, 1151, 1203, 1215, 1248], "ζ = 3/4*": [52, 55, 66, 67, 73, 74, 78, 85, 90, 97, 103, 104, 116, 121, 132, "…", 1084, 1145, 1189, 1218, 1260], "ζ = 3/2": [56, 58, 62, 66, 71, 73, 80, 85, 91, 93, 98, 99, 104, 112, 116, "…", 1083, 1083, 1146, 1186, 1225, 1254]}, "(ζ, ζ, 0)": {"ζ = 0": [0, 0, 0, 68, 71, 71, 71, 75, 91, 92, 114, 114, 117, 117, 130, 137, 137, 154, 154, 154, 157, "…", 1082, 1151, 1203, 1215, 1248], "ζ = 1/3*": [46, 54, 57, 58, 64, 72, 79, 84, 88, 97, 102, 109, 110, 118, 122, "…", 1085, 1152, 1186, 1231, 1247], "ζ = 1/2": [56, 58, 62, 66, 71, 73, 80, 85, 91, 93, 98, 99, 104, 112, 116, "…", 1083, 1083, 1146, 1186, 1225, 1254]}, "(0, 0, ζ)": {"ζ = 0": [0, 0, 0, 68, 68, 71, 71, 75, 91, 91, 114, 114, 117, 118, 130, 137, 137, 154, 154, 154, 155, 165, 172, 172, "…", 1082, 1082, 1100, 1204, 1215, 1266], "ζ = 3/4*": [39, 39, 61, 66, 66, 76, 76, 78, 92, 92, 111, 120, 121, 121, 127, 134, 134, 149, 149, 150, 156, 173, "…", 1083, 1083, 1122, 1200, 1212, 1266], "ζ = 3/2": [53, 53, 66, 66, 76, 89, 93, 93, 94, 94, 104, 104, 105, 124, 133, 133, 139, 140, 155, 155, 155, 183, 183, 184, "…", 1082, 1082, 1158, 1172, 1217, 1266]}}, "density_of_states": {"bin_width_cm-1": 100, "percent_of_modes": [10, 16, 16, 9, 9, 11, 6, 0, 0, 5, 14, 2, 2]}, "mean_frequency_cm-1": 485, "mean_frequency_by_element_cm-1": {"Cd": 99, "Zr": 235, "P": 654, "O": 500}, "debye_temperature_of_the_mean_frequency_K": 930, "widest_gap_cm-1": 282, "branch_groups": [{"branches": 63, "range_cm-1": [0, 452], "kinetic_energy_percent": {"O": 69, "Zr": 18}}, {"branches": 6, "range_cm-1": [541, 561], "kinetic_energy_percent": {"O": 61, "P": 37}}, {"branches": 6, "range_cm-1": [573, 589], "kinetic_energy_percent": {"O": 59, "P": 35}}, {"branches": 6, "range_cm-1": [629, 664], "kinetic_energy_percent": {"O": 66, "P": 30}}, {"branches": 4, "range_cm-1": [946, 980], "kinetic_energy_percent": {"O": 64, "P": 36}}, {"branches": 6, "range_cm-1": [990, 1039], "kinetic_energy_percent": {"O": 68, "P": 32}}, {"branches": 10, "range_cm-1": [1056, 1086], "kinetic_energy_percent": {"O": 78, "P": 21}}, {"branches": 1, "range_cm-1": [1100, 1158], "kinetic_energy_percent": {"O": 68, "P": 32}}, {"branches": 1, "range_cm-1": [1172, 1204], "kinetic_energy_percent": {"O": 67, "P": 32}}, {"branches": 2, "range_cm-1": [1212, 1266], "kinetic_energy_percent": {"O": 66, "P": 34}}], "zero_point_energy_meV_per_atom": 90.2, "vibrational_free_energy_meV_per_atom": {"50 K": 90, "100 K": 88, "200 K": 80, "298 K": 65, "600 K": -13, "1000 K": -167}, "vibrational_entropy_J_per_K_mol_atoms": {"50 K": 1.5, "100 K": 4.9, "200 K": 11.8, "298 K": 17.6, "600 K": 31.0, "1000 K": 42.6}, "isochoric_heat_capacity_J_per_K_mol_atoms": {"50 K": 3.0, "100 K": 7.1, "200 K": 12.9, "298 K": 16.4, "600 K": 21.5, "1000 K": 23.5}, "isochoric_specific_heat_at_298_K_J_per_g_K": 0.548, "mean_on_site_force_constant_N_per_m": {"Cd": 96, "Zr": 407, "P": 1014, "O": 351}, "rms_displacement_along_one_axis_at_298_K_Å": {"Cd": 0.114, "Zr": 0.07, "P": 0.075, "O": 0.113}, "rms_displacement_along_one_axis_at_0_K_Å": {"Cd": 0.045, "Zr": 0.034, "P": 0.04, "O": 0.063}, "rms_displacement_by_axis_at_298_K_Å": {"Cd": {"c": 0.071, "perpendicular to c": 0.131}, "Zr": {"c": 0.068, "perpendicular to c": 0.07}, "P": {"c": 0.082, "perpendicular to c": 0.071}, "O": {"c": 0.114, "perpendicular to c": 0.113}}}, "ground_state": {"method": "r²SCAN", "program": "dft", "energy_above_hull_meV_per_atom": 0, "magnetic_order": "none"}, "notes_on_the_results": {"notes": ["The zone's boundary is listed only where a wave doubles the cell. The softest mode there has 41% of its kinetic energy on O, 27% on Cd, 19% on Zr and 12% on P."]}, "run_times": {"this_property": ["r²SCAN single point (35 atoms, 32 k-points): 26 s on 4 vCPUs (AMD EPYC).", "r²SCAN single point, 163 runs: from 11 s (35 atoms, 32 k-points) to 42 s (70 atoms, 16 k-points) on 16 vCPUs, summing to 70 min.", "r²SCAN DFPT permittivity and Born charges with their ground state (35 atoms, 25 k-points, further k-points of its own for the field's response): 20 s on 16 vCPUs (AMD EPYC).", "phonopy, phonon spectrum and thermal properties from given force constants (35 atoms): 16 s on 4 vCPUs (AMD EPYC).", "phonopy, phonon density of states from given force constants (35 atoms): 9 s on 4 vCPUs (AMD EPYC).", "phonopy, phonon dispersion from given force constants (35 atoms): 2 s on 4 vCPUs (AMD EPYC).", "Together these used 19 vCPU-hours."]}}